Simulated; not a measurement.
{"step": "WI2* → WI* + I*", "face": "tetragonal WSi₂(112)", "about": "Part of a network of reactions for the thermal atomic layer deposition of WSi2 on itself. The slab was cut from the crystal at rev-vdW-DF2's lattice (a = 3.226, c = 7.858 Å), and is 8.4 Å thick, with its lowest 57% of atoms held and Si outermost. In rev-vdW-DF2 it had the lowest surface energy of 19 endings of 9 low-index faces that aren't polar, each in its smallest cell, at chemical potentials midway between those of the film's equilibria with its two neighbouring solids. In rev-vdW-DF2's tests of this slab with Cl, CO and an adatom, a finer k-mesh than the energies' moved an energy of adsorption by up to 0.005 eV (0.3%), a wider cell (where the site was the same) by 0.04 eV (2.4%), and more held layers by 0.09 eV (5.5%), where the percentages are of those energies' mean size. Its outer atoms shift off their symmetric places, in patterns that lie within 0.02 eV a cell of one another. The film is taken to be this form of the crystal, though it may grow in another, or be amorphous.", "method": "Plane-wave PAW DFT in our DFT code. rev-vdW-DF2 made the structures and vibrations, from starts that learned potentials proposed, and r²SCAN+rVV10, optB88-vdW and RPBE are single points on those structures. optB88-vdW is close kin to rev-vdW-DF2, so their agreement shows little, and RPBE has no dispersion, so it binds large fragments too weakly. A star marks what is adsorbed. Each fragment is alone in its cell on a clean face, where a film that grows is crowded and rough. Energies are electronic, with no zero-point energy unless they say so. The slab is W24Si60, with its lowest 48 atoms held, in a cell of 1.24 nm² by 25 Å, with a dipole correction. Its k-mesh is 2×2 shifted for structures and 3×3 for energies, which are extrapolated from a Gaussian smearing of 0.2 eV. Each energy had a search for lower electronic states. rev-vdW-DF2's also tested for a magnet, and the other methods have spin only where it found one. Wavenumbers are with the slab held still, so by the reduced mass the stretch of a bond to one of its atoms is too low, by up to about half where that atom is much the lighter. Reactants and products are each at their lowest found, and apart, from runs that aren't among those timed here. Atoms count as bonded within 1.22 times the sum of their covalent radii plus 0.1 Å, and hollows of different stacking aren't told apart.", "search": "The learned potential PET-MAD began 18 scans and 40 guesses with the bonds half made, and refined the lowest, which it also tried at 24 other places. Another learned potential climbed from 32 copies of the lowest tops. DFT tried 3 of the lowest paths, and a lower one may exist. Moves between sites and conformers are taken to be faster than the step. One calculator jumped between all these structures, which is the likely cause of any warning on its trajectory's energy.", "known_errors": ["Against 15 barriers of small molecules on Ru, Rh, Ir and NiAl, derived from measurements (three are those of functionals that match molecular beams, one of them RPBE), the mean absolute error was 0.41 eV (46% of the mean size) in rev-vdW-DF2, 0.50 (55%) in r²SCAN+rVV10, 0.35 (39%) in optB88-vdW and 0.16 (18%) in RPBE. On average rev-vdW-DF2 put the 7 from the gas 0.56 eV (77%) too low, the 5 splittings on the surface 0.29 eV (31%) too low and the 3 recombinations 0.28 eV (22%) too high. In rev-vdW-DF2, 29 differences between them of over 0.2 eV (0.87 on average) were 58% off, and 86% had the right sign. So rev-vdW-DF2 missed our pass mark (0.2 eV and 25%, with differences under 50% off and 85% right in sign). RPBE met it. Trends between faces are barely tested. No measured case had a halogen, a precursor or a large ligand, or was on Mo or a silicide.", "In all 26 whole reactions that were checked against tabulated enthalpies (of metal halides, carbonyls and RuO₄), all four methods put the way from the gaseous precursor to the film too far uphill, by a mean 1.6 to 1.9 eV a molecule (47% to 57% of the mean size). Their spread doesn't show this error, and how it's shared among the steps is unknown.", "A random 162 steps were searched again on PET-MAD alone, about three times as hard and from another seed. In rev-vdW-DF2 its top was over 0.1 eV lower (about 14% of a typical barrier) in 24, and that much higher in 11. Only 10 of the lower ones were converged saddles that lead to the products, and those were at most 0.5 eV lower.", "As a test of the program alone, VASP made r²SCAN+rVV10 single points on the same structures for 1099 steps of smaller fragments without spin. Its barriers differed from our DFT code's by a mean 0.004 eV (0.6% of their mean size), and by at most 0.03."], "outcome": "The top is a saddle that was converged on DFT's forces, with a negative curvature along its mode. DFT relaxations from its two sides gave the structures before and after it. Those could stop at 0.05 eV/Å, so either may be a shelf and no true minimum.", "top_above_the_reactants_eV": {"rev-vdW-DF2": 0.25, "r²SCAN+rVV10": 0.38, "optB88-vdW": 0.23, "RPBE": 0.23, "range": "0.15 eV, 55% of their mean size (0.15 eV without RPBE)"}, "reaction_energy_eV": {"rev-vdW-DF2": -0.07, "r²SCAN+rVV10": -0.02, "optB88-vdW": -0.12, "RPBE": -0.27, "range": "0.25 eV, 208% of their mean size (0.10 eV without RPBE)", "signs": "too near zero to tell"}, "rates": {"about": "By transition-state theory, at kT/h over the highest in free energy of the top and the two sides, with no tunnelling, diffusion or count of equivalent paths. Where two fragments meet, a constant is per site, and is to be multiplied by both coverages. The adsorbate's atoms vibrate harmonically on a rigid slab, with imaginary modes and those under 50 cm⁻¹ raised to that, which understates the entropy of what is loosely bound.", "°C": [200, 300, 400], "forward": {"rev-vdW-DF2_zero_point_change_to_the_top_eV": -0.01, "rev-vdW-DF2_prefactor_over_the_top_at_300_°C_per_s": "2.2e+12", "log10_rate_constant_per_s": {"rev-vdW-DF2": [9.7, 10.2, 10.5], "r²SCAN+rVV10": [8.4, 9.1, 9.6], "optB88-vdW": [10.0, 10.4, 10.7], "RPBE": [9.9, 10.4, 10.7], "range": [1.6, 1.3, 1.1], "range_without_RPBE": [1.6, 1.3, 1.1]}}, "backward": {"rev-vdW-DF2_zero_point_change_to_the_top_eV": -0.01, "rev-vdW-DF2_prefactor_over_the_top_at_300_°C_per_s": "2.0e+12", "log10_rate_constant_per_s": {"rev-vdW-DF2": [9.0, 9.6, 10.0], "r²SCAN+rVV10": [8.1, 8.8, 9.4], "optB88-vdW": [8.6, 9.3, 9.7], "RPBE": [7.0, 8.0, 8.6], "range": [2.0, 1.6, 1.4], "range_without_RPBE": [0.9, 0.8, 0.6]}}}, "in_rev-vdW-DF2": {"apart": {"WI2*": "W to 5 Si and 2 W; I to 1 Si (×2)", "WI*": "W to 5 Si and 2 W", "I*": "I to 1 Si"}, "along_the_path": {"before": {"eV_against_the_top_on_the_structures_mesh": -0.18, "parting_W1–I2_Å": 2.74, "bonded": "W to 5 Si and 2 W; I to 1 Si"}, "top": {"eV_against_the_top_on_the_structures_mesh": 0.0, "parting_W1–I2_Å": 3.18, "bonded": "W to 5 Si and 2 W; I to 1 Si"}, "after": {"eV_against_the_top_on_the_structures_mesh": -0.29, "parting_W1–I2_Å": 4.74, "bonded": "W to 5 Si and 2 W; I to 1 Si"}}, "at_the_top": {"bonds_to_the_slab_Å": {"W1–Si(s)": [2.5, 2.51, 2.52, 2.56, 2.62], "W1–W(s)": [3.17, 3.25], "I2–Si(s)": [2.77]}, "own_bonds_Å": {"W1–I2": 3.18, "W1–I3": 2.7}, "bader_charge_e": -0.35, "bader_charges_e": {"W1": 0.38, "I2": -0.34, "I3": -0.38}, "work_function_eV": {"clean": 4.63, "with_it": 4.98}, "d_band_centre_of_the_bonded_atoms_when_clean_eV": -0.31, "largest_move_of_a_slab_atom_Å": 0.29, "wavenumbers_cm-1": "13i 18 35 45 98 105 130 145 192", "structure_Å": "W1 0.00 0.00 0.73; I2 2.58 0.64 2.46; I3 -1.16 -0.51 3.12; Si(s) -0.08 0.02 -1.82; W(s) -0.86 2.48 -1.19; W(s) 2.37 -0.73 -1.24; Si(s) 1.53 1.62 -0.43; Si(s) -1.67 -1.61 -0.48; Si(s) -2.30 0.77 0.02; Si(s) 0.76 -2.28 0.02; Si(s) 3.93 0.95 0.07"}}, "run_times": ["a search for a fragment's poses with the learned potential PET-MAD (87 atoms): 609 s on 16 vCPUs (Intel Xeon).", "a search for a step's saddles with the learned potential PET-MAD (87 atoms): 672 s on 16 vCPUs (AMD EPYC).", "rev-vdW-DF2 search for a saddle and its ends in our DFT code, with the learned potential PET-MAD choosing the steps, 2 runs (87 atoms): 219 to 1,866 s each on 16 vCPUs (AMD EPYC).", "rev-vdW-DF2 relaxation of a slab in our DFT code (84 atoms): 26 s on 16 vCPUs (AMD EPYC).", "rev-vdW-DF2 single point on a slab in our DFT code, with a search for lower electronic states, 3 runs (84 to 87 atoms): 16 to 209 s each on 16 vCPUs (AMD EPYC).", "r²SCAN+rVV10 single point on a slab in our DFT code, with a search for lower electronic states, 2 runs (84 to 87 atoms): 82 to 99 s each on 16 vCPUs (AMD EPYC).", "optB88-vdW single point on a slab in our DFT code, with a search for lower electronic states, 2 runs (84 to 87 atoms): 29 to 108 s each on 16 vCPUs (AMD EPYC, Intel Xeon).", "RPBE single point on a slab in our DFT code, with a search for lower electronic states, 2 runs (84 to 87 atoms): 19 to 32 s each on 16 vCPUs (AMD EPYC).", "searches for saddles and their ends with a learned potential, and not DFT (87 atoms): 20 s on one shared H100.", "rev-vdW-DF2 force constants of an adsorbate by finite differences in our DFT code (87 atoms): 798 s on 16 vCPUs (Intel Xeon)."]}